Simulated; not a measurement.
{"material": "amorphous SiO₂/largely crystalline HfO₂ with an oxide layer of 75% Zr and 25% Ga", "family": "dipole layers between amorphous silica and largely crystalline hafnia", "design": {"dopant": "Ga", "codopant": "Zr", "share": 75}, "added_cations_1e14_per_cm2": {"Ga": 1.81, "Zr": 5.44}, "method": "Learned potentials made this structure. NEP89 quenched the two films, and PET-MAD relaxed them, and then, with every mass set to 25 u, melted the middle of the stack at 5000 K, held it at 3200 K for 4.5 ps, cooled it to 1400 K in 9 ps and then to 100 K, and relaxed it. r²SCAN at 500 eV (PAW, Γ point, dipole correction) then relaxed it for up to 12 steps, towards 0.12 eV/Å. Atoms tagged 0 stayed where the potentials put them, and those tagged 2 moved as one body. The undoped stacks' and crystalline oxides' values were calculated beforehand in the DFT code, with the same PAW files. A threshold shift is the vacuum step of a blank, which is the same stack with a layer of HfO₂, less this stack's.", "check_against_measurements": "This method missed its check: for six elements, differences between mean shifts were 0.32 V off, where 0.25 was allowed and predicting no change gives 0.44. That supports a large change's direction, and not its size. The other quantities are unchecked. No measured shift was compared for Ga. No measured shift was compared for Zr.", "limits": "There is no silicon channel, gate metal or fixed charge, and the layer was put at the interface by hand. The potentials have no explicit long-range electrostatics. PET-MAD's energies favour large dipoles more than r²SCAN's do, so it probably exaggerates differences between layers. The slab's free faces can set its gap. The melt's height is fixed by an assumed volume for each oxide, which the added thickness mostly repeats.", "note": "This is one small glass. Its step scatters from glass to glass by 0.6 to 1.2 V, depending on the layer, so only the mean of many is a prediction. A state's shares are as the DFT code divides it among the atoms, and another division would give other shares.", "zero_of_the_shifts": "The blank only adds HfO₂ to HfO₂, which should shift nothing, yet its vacuum step lies 0.26 ± 0.05 V from that of the stack with no layer, for an unknown cause. So the zero of these shifts is unsure by about that much, and those from the blank were mostly more negative than the measured ones. This layer's mean shift is negative from the blank and positive from the stack with no layer, so the calculation doesn't show which way it moves a threshold.", "threshold_shift_of_all_cells_V": {"mean": -0.152, "standard_error": 0.068, "cells": 128, "mean_from_the_stack_with_no_layer": 0.113}, "r2SCAN": {"vacuum_step_hafnia_less_silica_eV": -1.391, "slab_gap_eV": 4.208, "highest_filled_state_shares": {"O": 0.93, "Si": 0.0, "Hf": 0.03, "Ga": 0.0, "Zr": 0.04}, "lowest_empty_state_shares": {"O": 0.36, "Si": 0.0, "Hf": 0.29, "Ga": 0.0, "Zr": 0.34}, "threshold_shift_V": 0.393, "largest_force_left_eV_per_angstrom": 0.18, "dopants": {"Ga": {"effective_coordination_number": 3.8, "oxygen_bond_angstrom": 1.828, "share_of_its_oxygens_on_Si": 0.75, "share_of_its_oxygens_on_Hf": 0.25}, "Zr": {"effective_coordination_number": 4.83, "oxygen_bond_angstrom": 2.058, "share_of_its_oxygens_on_Si": 0.44, "share_of_its_oxygens_on_Hf": 0.56}}, "Si_O_Si_bridges": 38, "oxygens_on_one_Si": 20, "O_O_bonds": 0}, "structure_from_the_learned_potentials": {"cell_angstrom": [10.5, 10.5, 29.0], "elements": "O O Si Si Si Si O Si O O O Si O O O O O O O O Si Si Si Si O O O O O O O Si O O O O O O Si O Si O O O Si Si Si Si O O Si Si Si O O O Si O O O O O O Si Si Si O O O O O O Hf O O O Hf O Hf O O Hf Hf O Hf O O O O Hf O Hf Hf O O O O O O O O O O O O O O O O Hf O O Hf Hf O Hf O O O O Hf Hf Hf O Hf Hf Hf Hf O O O O O O Hf O O O O Hf Hf O O Hf O Ga O O Zr O O Zr O O O O O O O Ga Zr Zr Zr Zr O O O", "tags": "01000011111001110101001001000010001001101101101111101111101100010011000011211122222122212221112211222121211111121222211212121221121122211211212111111111111111111111111", "positions_angstrom": [[1.488, 1.186, 6.998], [3.855, 1.452, 10.08], [5.208, 3.607, 6.342], [2.001, 6.512, 8.563], [0.108, 1.765, 7.693], [2.524, 10.424, 6.772], [10.153, 0.693, 11.773], [8.872, 10.337, 12.236], [3.215, 1.152, 12.775], [6.776, 10.481, 14.765], [6.244, 2.277, 14.057], [10.142, 4.735, 7.993], [2.964, 9.984, 8.291], [8.102, 6.949, 10.047], [4.628, 9.475, 10.194], [1.664, 2.403, 11.161], [0.076, 7.246, 5.199], [10.389, 3.076, 13.769], [6.92, 10.474, 6.211], [9.077, 7.575, 16.47], [5.449, 0.636, 6.545], [6.545, 5.991, 6.484], [3.238, 2.082, 11.471], [3.738, 6.014, 6.207], [5.057, 3.62, 7.959], [4.483, 5.198, 10.025], [7.717, 6.801, 5.728], [5.443, 2.107, 5.865], [2.614, 6.814, 5.375], [1.752, 9.341, 5.84], [2.235, 7.284, 9.948], [5.653, 4.68, 9.022], [9.348, 0.839, 7.183], [1.266, 7.563, 7.567], [6.856, 4.346, 10.056], [9.539, 5.99, 7.172], [3.376, 6.123, 7.792], [3.319, 8.931, 12.532], [8.189, 5.286, 10.324], [9.103, 8.836, 6.314], [9.076, 8.644, 17.756], [0.096, 1.599, 9.289], [10.342, 3.314, 7.212], [7.882, 1.17, 12.548], [4.349, 4.964, 11.638], [9.23, 7.217, 6.128], [6.502, 0.84, 13.374], [0.557, 2.53, 15.142], [4.093, 3.385, 11.832], [9.217, 4.577, 9.291], [0.758, 1.155, 10.693], [4.172, 0.146, 9.17], [5.952, 6.768, 13.123], [8.595, 4.855, 11.849], [2.579, 6.217, 15.594], [5.524, 10.453, 12.481], [4.742, 9.177, 11.776], [7.96, 9.428, 8.408], [1.714, 10.361, 10.573], [8.214, 9.45, 11.051], [6.523, 4.466, 5.916], [3.907, 4.44, 5.779], [3.986, 0.092, 6.025], [8.537, 8.542, 9.719], [1.427, 7.761, 5.95], [8.323, 10.082, 6.981], [3.172, 5.844, 12.28], [7.304, 7.158, 13.913], [5.176, 6.732, 6.017], [1.083, 5.178, 8.603], [6.45, 5.825, 8.135], [5.37, 0.556, 8.164], [5.965, 1.463, 16.03], [2.209, 5.634, 20.228], [7.434, 4.284, 21.979], [5.667, 5.543, 16.511], [5.51, 4.367, 18.174], [2.177, 8.233, 19.88], [7.435, 8.065, 23.358], [0.44, 6.818, 21.776], [3.935, 4.29, 21.988], [5.686, 5.4, 22.262], [3.933, 8.068, 23.364], [0.811, 0.652, 18.022], [5.685, 0.156, 22.271], [0.435, 4.289, 21.988], [9.185, 1.519, 23.751], [5.589, 5.496, 20.046], [2.184, 1.524, 23.758], [3.935, 2.82, 23.382], [5.685, 1.521, 23.748], [2.137, 9.576, 18.387], [7.417, 1.476, 19.519], [4.131, 1.024, 15.612], [2.185, 9.216, 23.795], [2.185, 3.968, 23.801], [7.525, 5.169, 18.284], [8.906, 2.61, 18.729], [9.181, 3.964, 23.8], [0.438, 9.543, 21.978], [3.927, 1.571, 21.795], [5.869, 2.774, 19.619], [2.183, 6.774, 23.742], [1.114, 9.011, 16.63], [7.433, 1.566, 21.793], [3.303, 8.739, 15.063], [5.688, 7.884, 11.961], [10.293, 8.503, 18.8], [5.6, 7.941, 19.752], [3.793, 6.895, 19.656], [1.088, 0.904, 14.947], [3.923, 6.819, 21.778], [0.23, 1.728, 19.598], [0.437, 8.066, 23.363], [5.687, 9.212, 23.79], [2.185, 0.162, 22.276], [7.435, 9.539, 21.972], [3.822, 8.198, 17.922], [1.275, 6.279, 17.921], [3.933, 9.543, 21.978], [4.088, 1.607, 19.622], [0.435, 2.819, 23.383], [0.578, 6.826, 19.707], [9.186, 6.769, 23.73], [2.072, 4.328, 17.599], [9.185, 5.4, 22.262], [2.184, 5.406, 22.267], [5.618, 9.335, 18.311], [3.779, 5.605, 18.057], [5.688, 3.966, 23.801], [7.728, 8.404, 18.631], [6.661, 0.559, 17.766], [5.683, 6.772, 23.729], [0.437, 1.571, 21.796], [7.435, 2.817, 23.379], [5.689, 0.24, 20.119], [9.134, 0.486, 20.17], [9.184, 9.209, 23.788], [0.796, 7.334, 14.061], [7.336, 6.63, 19.656], [9.186, 0.156, 22.271], [1.04, 3.407, 18.958], [7.433, 6.813, 21.774], [2.736, 7.225, 13.654], [9.804, 2.153, 16.154], [1.308, 8.79, 9.928], [1.762, 3.298, 15.887], [6.099, 8.489, 16.459], [8.484, 3.484, 13.295], [6.587, 3.081, 16.938], [4.769, 6.872, 14.212], [7.782, 8.633, 15.109], [10.119, 8.524, 9.521], [9.242, 6.001, 20.126], [2.166, 0.65, 20.09], [3.918, 0.131, 18.246], [10.253, 5.009, 16.478], [5.782, 5.321, 12.405], [8.116, 4.206, 14.969], [0.057, 0.223, 16.402], [0.615, 6.885, 15.983], [8.669, 3.933, 16.951], [4.432, 6.981, 16.269], [2.956, 0.045, 14.394], [3.732, 3.083, 18.237], [8.919, 9.968, 16.793], [8.943, 9.524, 13.622]]}, "structure_after_r2SCAN": {"cell_angstrom": [10.5, 10.5, 29.0], "elements": "O O Si Si Si Si O Si O O O Si O O O O O O O O Si Si Si Si O O O O O O O Si O O O O O O Si O Si O O O Si Si Si Si O O Si Si Si O O O Si O O O O O O Si Si Si O O O O O O Hf O O O Hf O Hf O O Hf Hf O Hf O O O O Hf O Hf Hf O O O O O O O O O O O O O O O O Hf O O Hf Hf O Hf O O O O Hf Hf Hf O Hf Hf Hf Hf O O O O O O Hf O O O O Hf Hf O O Hf O Ga O O Zr O O Zr O O O O O O O Ga Zr Zr Zr Zr O O O", "tags": "01000011111001110101001001000010001001101101101111101111101100010011000011211122222122212221112211222121211111121222211212121221121122211211212111111111111111111111111", "positions_angstrom": [[1.488, 1.186, 6.998], [3.859, 1.389, 10.16], [5.208, 3.607, 6.342], [2.001, 6.512, 8.563], [0.108, 1.765, 7.693], [2.524, 10.424, 6.772], [10.105, 0.704, 11.76], [8.771, 10.413, 12.166], [3.08, 1.044, 12.831], [6.592, 10.758, 14.629], [6.133, 2.463, 13.72], [10.142, 4.735, 7.993], [2.964, 9.984, 8.291], [8.088, 7.004, 9.886], [4.732, 9.416, 10.041], [1.641, 2.402, 11.192], [0.076, 7.246, 5.199], [9.944, 3.353, 13.507], [6.92, 10.474, 6.211], [8.896, 8.002, 16.354], [5.449, 0.636, 6.545], [6.545, 5.991, 6.484], [3.184, 2.004, 11.531], [3.738, 6.014, 6.207], [5.057, 3.62, 7.959], [4.48, 5.119, 10.068], [7.717, 6.801, 5.728], [5.443, 2.107, 5.865], [2.614, 6.814, 5.375], [1.752, 9.341, 5.84], [2.222, 7.261, 9.955], [5.653, 4.68, 9.022], [9.348, 0.839, 7.183], [1.266, 7.563, 7.567], [6.868, 4.363, 10.051], [9.539, 5.99, 7.172], [3.376, 6.123, 7.792], [3.246, 8.715, 12.094], [8.169, 5.388, 10.239], [9.103, 8.836, 6.314], [8.839, 9.117, 17.597], [0.072, 1.652, 9.29], [10.342, 3.314, 7.212], [7.729, 1.209, 12.312], [4.294, 4.872, 11.676], [9.23, 7.217, 6.128], [6.358, 0.944, 13.15], [0.195, 2.94, 14.874], [4.081, 3.287, 11.9], [9.213, 4.593, 9.291], [0.71, 1.179, 10.692], [4.172, 0.146, 9.17], [5.844, 6.815, 13.098], [8.493, 5.179, 11.806], [2.304, 6.498, 15.43], [5.418, 10.417, 12.356], [4.732, 9.098, 11.613], [7.96, 9.428, 8.408], [1.684, 10.412, 10.541], [8.191, 9.429, 11.03], [6.523, 4.466, 5.916], [3.907, 4.44, 5.779], [3.986, 0.092, 6.025], [8.565, 8.573, 9.69], [1.427, 7.761, 5.95], [8.323, 10.082, 6.981], [3.067, 5.712, 12.266], [7.128, 7.297, 13.947], [5.176, 6.732, 6.017], [1.083, 5.178, 8.603], [6.45, 5.825, 8.135], [5.37, 0.556, 8.164], [5.808, 1.862, 15.777], [1.892, 6.087, 19.982], [7.113, 4.771, 21.735], [5.406, 5.943, 16.312], [5.199, 4.793, 17.956], [1.883, 8.677, 19.696], [7.114, 8.552, 23.114], [0.118, 7.306, 21.533], [3.613, 4.777, 21.745], [5.364, 5.888, 22.019], [3.611, 8.555, 23.12], [0.469, 1.126, 17.82], [5.364, 0.644, 22.027], [0.113, 4.776, 21.745], [8.863, 2.006, 23.507], [5.272, 5.951, 19.808], [1.862, 2.011, 23.514], [3.613, 3.307, 23.138], [5.363, 2.008, 23.505], [1.79, 10.043, 18.221], [7.097, 1.921, 19.283], [3.972, 1.343, 15.57], [1.863, 9.704, 23.551], [1.863, 4.456, 23.558], [7.239, 5.607, 18.065], [8.574, 3.089, 18.527], [8.86, 4.452, 23.556], [0.116, 10.03, 21.735], [3.606, 2.058, 21.552], [5.543, 3.217, 19.385], [1.862, 7.261, 23.498], [1.021, 9.641, 16.269], [7.112, 2.054, 21.549], [3.128, 8.956, 14.724], [5.714, 7.831, 11.835], [10.137, 9.03, 18.541], [5.3, 8.387, 19.494], [3.484, 7.347, 19.415], [0.735, 1.341, 14.724], [3.601, 7.306, 21.534], [-0.102, 2.242, 19.354], [0.115, 8.554, 23.119], [5.365, 9.699, 23.546], [1.863, 0.649, 22.032], [7.113, 10.026, 21.728], [3.479, 8.65, 17.694], [0.982, 6.767, 17.667], [3.611, 10.031, 21.735], [3.762, 2.078, 19.382], [0.113, 3.306, 23.139], [0.295, 7.27, 19.466], [8.864, 7.256, 23.486], [1.757, 4.798, 17.26], [8.863, 5.887, 22.018], [1.863, 5.894, 22.023], [5.268, 9.789, 18.087], [3.478, 6.049, 17.829], [5.366, 4.453, 23.557], [7.512, 8.843, 18.473], [6.384, 0.956, 17.536], [5.361, 7.259, 23.485], [0.115, 2.058, 21.552], [7.113, 3.304, 23.135], [5.372, 0.703, 19.882], [8.818, 0.958, 19.923], [8.862, 9.697, 23.544], [0.634, 7.595, 13.779], [7.031, 7.074, 19.418], [8.865, 0.643, 22.028], [0.666, 3.907, 18.608], [7.111, 7.3, 21.531], [2.576, 7.306, 13.367], [9.479, 2.605, 15.964], [1.345, 8.793, 9.996], [1.423, 3.716, 15.575], [5.794, 8.834, 16.313], [8.022, 3.783, 13.128], [6.309, 3.482, 16.742], [4.564, 7.044, 14.048], [7.508, 8.892, 15.018], [10.154, 8.582, 9.535], [8.943, 6.488, 19.878], [1.833, 1.129, 19.86], [3.58, 0.567, 18.071], [10.004, 5.451, 16.194], [5.707, 5.285, 12.5], [7.782, 4.552, 14.808], [-0.268, 0.703, 16.189], [0.37, 7.285, 15.697], [8.391, 4.388, 16.758], [4.134, 7.36, 16.089], [2.609, 0.31, 14.6], [3.396, 3.537, 17.993], [8.639, 10.399, 16.614], [8.772, 9.683, 13.605]]}, "run_times": ["melt and quench of 2 cells with the learned potential PET-MAD, 64 runs (167 atoms): 3,161 to 8,061 s each on 4 vCPUs (AMD EPYC).", "r²SCAN relaxation, 128 runs (167 atoms): 102 to 1,540 s each on 16 vCPUs (AMD EPYC, Intel Xeon).", "HSE06 single point, 4 runs (167 atoms): 429 to 644 s each on 16 vCPUs (AMD EPYC)."]}